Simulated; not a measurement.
{"formula": "Mg3Ru2IrSn3", "space_group": "P-62m", "property": "orbital make-up of the electronic states", "method": {"name": "r²SCAN, with Löwdin's projections of the states", "program": "our DFT code", "known_error": "In our tests on 61 crystals, our DFT code and VASP agreed within 0.05 eV on a centre and 1 point on a share nine times in ten, but another choice of orbitals often changes a share by 10 to 60% of itself, and typically moves a centre by 0.1 eV, or by 0.3 for an early metal's d and 0.7 for a metal's p."}, "notes": ["Our DFT code projects the states on free atoms' orbitals, made orthogonal by Löwdin's method, and our own script averages over energy, so counts and shares are approximate.", "A shell's centre is the mean energy of the middle 80% of its filled states, over all its element's atoms, and its marks are the means around their 10% and 90% points. Its count includes its share of the bonds, so a formally empty shell has one too.", "Energies are from the Fermi level, and states are counted down to −12 eV, or −17 for Sn 5s and Sn 5p. A shell may have gaps between its marks, so its centre is a mean and needn't be a level. Weight in a distant band can pull a mark far out, and the centre too.", "Densities of states are of both spins, and are converged to about 5%, except beside narrow peaks and in dips. Those at the Fermi level are averaged over about 0.1 eV, so beside a steep edge they take in its tail.", "The rest of the states lies in shells that aren't named, such as most elements' outer s, or in no orbital, as between the atoms. Most metals' empty p shells aren't projected on, so their neighbours' counts and shares take in part of that weight.", "These states are calculated without spin–orbit coupling, which would split Ir 5d and Sn 5p."], "values": {"filled_shells": {"Ru 4d": {"electrons_per_atom": 7.8, "centre_eV": -1.82, "lower_mark_eV": -3.9, "upper_mark_eV": -0.6}, "Ir 5d": {"electrons_per_atom": 8.6, "centre_eV": -2.47, "lower_mark_eV": -4.1, "upper_mark_eV": -1.3}, "Sn 5s": {"electrons_per_atom": 1.5, "centre_eV": -7.91, "lower_mark_eV": -9.8, "upper_mark_eV": -3.4}, "Sn 5p": {"electrons_per_atom": 3.0, "centre_eV": -3.5, "lower_mark_eV": -6.5, "upper_mark_eV": -0.8}}, "states_at_the_fermi_level_per_eV_per_atom": 0.44, "mean_states_per_eV_per_atom_in_ranges_from_the_fermi_level": {"−1.5 to 0 eV": 0.77, "−0.3 to 0 eV": 0.56, "0 to 0.3 eV": 0.43, "0 to 1.5 eV": 0.33}, "shares_at_the_fermi_level_percent": {"Ru 4d": 42, "Sn 5p": 31, "Ir 5d": 8, "Sn 5s": 4, "the rest": 16}, "states_at_the_fermi_level_per_eV_per_atom_of_its_element": {"Ru 4d": 0.83, "Ir 5d": 0.3, "Sn 5s": 0.056, "Sn 5p": 0.41}}, "structure": {"cell": {"a": 7.477, "c": 3.251}, "sites": [["Mg", "3f", 0.2755, 0, 0], ["Ru", "2c", "1/3", "2/3", 0], ["Ir", "1b", 0, 0, 0.5], ["Sn", "3g", 0.6217, 0, 0.5]], "relaxed_in": "r²SCAN", "starting_structure": "a calculated one from the Alexandria database"}, "ground_state": {"method": "r²SCAN", "program": "our DFT code", "energy_above_hull_meV_per_atom": 113, "magnetic_order": "none"}, "notes_on_the_results": {"notes": ["Within 1.5 eV of the Fermi level the density of states, per eV and atom and averaged over about 0.1 eV, is highest (1.16) at the lower end of that range. Within 1.5 eV of the Fermi level it is lowest (0.23) at +0.50 eV."]}, "run_times": {"this_property": ["Our DFT code, r²SCAN single point with density of states (9 atoms, 396 k-points, 2,000-point k-mesh for the density of states): 79 s on 4 vCPUs (Intel Xeon)."]}}